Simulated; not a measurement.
{"formula": "CuTiTe2", "space_group": "P2_1/m", "property": "band gap", "method": {"name": "HSE06, without phonons or spin–orbit coupling", "program": "dft", "known_error": "In our tests HSE06 left no gap in two magnets that are measured to have one of about 1 eV or more."}, "notes": ["The calculation keeps the crystal's symmetry, so it could miss a gap that needs orbitals or charges to order, or atoms to pair.", "The remaining notes are on the crystal's structure and ground state.", "r²SCAN can give a metal moments that are too large, or that the real one lacks, and can choose the wrong order."], "caution": "Some of these results are doubtful; see the notes after them.", "structure": {"cell": {"a": 6.938, "b": 3.992, "c": 7.186, "beta": 109.17}, "sites": [["Cu", "2e", 0.1016, 0.25, 0.0959], ["Ti", "2e", 0.305, 0.25, 0.5065], ["Te", "2e", 0.5005, 0.25, 0.2302], ["Te", "2e", 0.9943, 0.25, 0.7116]], "relaxed_in": "r²SCAN", "starting_structure": "a calculated one from the Alexandria database"}, "values": {"band_gap_eV": 0.0}, "ground_state": {"method": "r²SCAN", "program": "dft", "energy_above_hull_meV_per_atom": 25, "band_gap_eV": 0.0, "band_gap_with_spin_orbit_eV": 0.0, "magnetic_order": "ferromagnetic"}, "notes_on_the_results": {"notes": ["The valence and conduction bands overlap, by at least 0.11 eV.", "It isn't counted as a half-metal in HSE06: the minority spin has a gap of 0.28 eV, but the Fermi level lies at or beyond its lower edge.", "HSE06's state is the lower of two that were found with the d or f orbitals filled differently, by 4 meV per atom."]}, "run_times": {"this_property": ["HSE06 single point with band energies, 2 runs (8 atoms, 80 k-points, bands at 9 k-points, spin-polarised): 73 to 94 s each on 16 vCPUs (AMD EPYC).", "PBEsol+U single point, 2 runs (8 atoms, 18 k-points, spin-polarised): 9 to 10 s each on 4 vCPUs (AMD EPYC).", "PBEsol+U search for the lowest filling of the orbitals (8 atoms, 18 k-points, spin-polarised, light settings): 2.1 min on 4 vCPUs (AMD EPYC).", "Together these used 54 vCPU-minutes."]}}